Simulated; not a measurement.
{"step": "CH3CH(CH3)OH* → CH3CH(CH3)O* + H*", "covered_by": "Me-amd*, 4 in the cell, or 2.5 a nm²", "abbreviations": {"Me-amd": "N,N'-dimethylacetamidinate, C4H9N2"}, "face": "Ir(111)", "about": "Part of a network of reactions for the thermal atomic layer deposition of Ir on itself. The slab was cut from the crystal at rev-vdW-DF2's lattice (a = 3.859 Å), and is 11.1 Å thick, with its lowest 67% of atoms held. In rev-vdW-DF2's tests of this slab with Cl, CO and an adatom, a finer k-mesh than the energies' moved an energy of adsorption by up to 0.02 eV (1.0%), a wider cell (where the site was the same) by 0.05 eV (2.3%), and more held layers by 0.06 eV (2.9%), where the percentages are of those energies' mean size.", "method": "Plane-wave PAW DFT in our DFT code. rev-vdW-DF2 made the structures and vibrations, from starts that learned potentials proposed, and r²SCAN+rVV10, optB88-vdW and RPBE are single points on those structures. optB88-vdW is close kin to rev-vdW-DF2, so their agreement shows little. RPBE has no dispersion, so it binds large fragments too weakly, to the slab and to each other. A star marks what is adsorbed. Energies are electronic, with no zero-point energy unless they say so. PET-MAD ran with D3 dispersion. The slab is Ir150, with its lowest 100 atoms held, in a cell of 1.61 nm² by 30 Å, with a dipole correction. Its k-mesh is 2×2 shifted for structures and 3×3 shifted for energies, which are extrapolated from a Gaussian smearing of 0.2 eV. Each energy had a search for lower electronic states. rev-vdW-DF2's also tested for a magnet, and the other methods have spin only where it found one. In a bond or a structure the slab's atoms are marked (s) and the layer's (l), and z is from the slab's highest atom under the layer alone. Atoms count as bonded within 1.22 times the sum of their covalent radii plus 0.1 Å, and hollows of different stacking aren't told apart. Wavenumbers are with the slab held still, so by the reduced mass the stretch of a bond to one of its atoms is too low, by up to about half where that atom is much the lighter. The layer is held still too, so the stretch of a heavy atom's bond to one of its light atoms can be several times too low. The layer's copies are spectators, and whatever the equation names is added to them. Every structure has that same count, which stay whole on the slab but are arranged anew, and its energy is taken against the layer alone, as its own search arranged it, which needn't be the lowest way. What is added can squeeze the spectators into the rest of a small cell, which can cost more than on a wide face at this coverage. Only a metal atom that is added, bare or in a complex, may bond to spectators, and not if one of its ligands is their like. Any other bond to one counts as another species, and so as another step. Whether such a layer would form, or last at a process's temperature, isn't tested here. Each reactant and product is at its lowest found, in a cell of its own with the whole layer.", "the_layer_alone_in_rev-vdW-DF2": {"copies_by_their_bonds": {"N to 1 Ir (×2)": 4}}, "search": "The learned potential PET-MAD began 18 scans and 40 guesses with the bonds half made, tried tops in 64 further arrangements of the spectators, and refined the lowest. DFT tried 3 of its lowest paths, and a lower one may exist. Moves between sites, of the spectators too, are taken to be faster than the step.", "known_errors": ["Against 15 barriers of small molecules on Ru, Rh, Ir and NiAl, derived from measurements (three are those of functionals that match molecular beams, one of them RPBE), the mean absolute error was 0.41 eV (46% of the mean size) in rev-vdW-DF2, 0.50 (55%) in r²SCAN+rVV10, 0.35 (39%) in optB88-vdW and 0.16 (18%) in RPBE. On average rev-vdW-DF2 put the 7 from the gas 0.56 eV (77%) too low, the 5 splittings on the surface 0.29 eV (31%) too low and the 3 recombinations 0.28 eV (22%) too high. In rev-vdW-DF2, 29 differences between them of over 0.2 eV (0.87 on average) were 58% off, and 86% had the right sign. So rev-vdW-DF2 missed our pass mark (0.2 eV and 25%, with differences under 50% off and 85% right in sign). RPBE met it. Trends between faces are barely tested. No measured case had a halogen, a precursor or a large ligand, or was on Mo or a silicide.", "That check is of clean faces. Among spectators only two values were checked, water's binding among O on Ru and CO's barrier to burning among O on Rh (with 0.44 of a layer, against the measured 0.5), and the mean absolute error was 0.18 eV (20% of the mean size) in rev-vdW-DF2, 0.33 (37%) in r²SCAN+rVV10, 0.18 (21%) in optB88-vdW and 0.27 (30%) in RPBE. These are too few for a pass.", "A lower arrangement may exist. A fragment that is no step's reactant has seldom had such a start.", "Of 161 random states and tops on covered faces, a search twice as long from another seed found one lower by over 0.1 eV for 29 (18%), by 1.12 eV at most, and only a higher one for 25. It found one for 1 of the 2 that had none.", "In 14 random cases with no spin in the narrower cells, VASP's r²SCAN+rVV10 gave the saddles' heights over their two ends within 0.008 eV of this program's on average (1.0% of their mean size), and 0.04 eV at worst."], "outcome": "The top is a saddle that was converged on DFT's forces, with a negative curvature along its mode. DFT relaxations from its two sides gave the structures before and after it. Those could stop at 0.05 eV/Å, so either may be a shelf and no true minimum.", "top_above_the_reactants_eV": {"covered": {"rev-vdW-DF2": 0.69, "r²SCAN+rVV10": 0.65, "optB88-vdW": 0.75, "RPBE": 1.09, "range": "0.44 eV, 55% of their mean size (0.10 eV without RPBE)"}, "clean": {"rev-vdW-DF2": 0.71, "r²SCAN+rVV10": 0.75, "optB88-vdW": 0.75, "RPBE": 0.9}}, "top_above_the_free_molecule_eV": {"covered": {"rev-vdW-DF2": -0.08, "r²SCAN+rVV10": -0.22, "optB88-vdW": -0.19, "RPBE": 1.43, "range": "1.65 eV, 344% of their mean size (0.14 eV without RPBE)", "signs": "differ, but only by RPBE's"}, "clean": {"rev-vdW-DF2": -0.16, "r²SCAN+rVV10": -0.34, "optB88-vdW": -0.16, "RPBE": 0.93}}, "rise_of_the_top_from_the_clean_face_eV": {"rev-vdW-DF2": 0.08, "r²SCAN+rVV10": 0.11, "optB88-vdW": -0.03, "RPBE": 0.5, "range": "0.53 eV, 294% of their mean size (0.14 eV without RPBE)", "signs": "too near zero to tell"}, "rates": {"about": "By transition-state theory, at kT/h over the highest in free energy of the top and the two sides, with no tunnelling, diffusion or count of equivalent paths. Where two fragments meet, a constant is per site, and is to be multiplied by both coverages. The adsorbate's atoms vibrate harmonically on a rigid slab, with imaginary modes and those under 50 cm⁻¹ raised to that, which understates the entropy of what is loosely bound. They leave out the layer's own vibrations and the entropy of its arrangements. The products apart have no energy here, so no rise to them is counted.", "°C": [200, 300, 400], "forward": {"rev-vdW-DF2_zero_point_change_to_the_top_eV": -0.19, "rev-vdW-DF2_prefactor_over_the_top_at_300_°C_per_s": "4.1e+11", "log10_rate_constant_per_s": {"rev-vdW-DF2": [6.3, 7.2, 7.9], "r²SCAN+rVV10": [6.7, 7.6, 8.2], "optB88-vdW": [5.6, 6.7, 7.4], "RPBE": [1.9, 3.6, 4.8], "range": [4.8, 4.0, 3.4], "range_without_RPBE": [1.1, 0.9, 0.8]}}, "from_the_gas": {"about": "Of an ideal gas that is trapped at every collision, and then either leaves or takes this step, on 15 sites a nm². It assumes a free way to where the path begins, which may be a ready hole in the layer, so the real chance may be orders of magnitude lower.", "collisions_per_site_and_s_at_10_Pa": [10000.0, 9500.0, 8700.0], "log10_chance_per_collision_if_the_way_in_is_free": {"rev-vdW-DF2": [-2.5, -2.8, -3.0], "r²SCAN+rVV10": [-1.0, -1.6, -2.0], "optB88-vdW": [-1.4, -1.9, -2.2], "RPBE": [-18.6, -16.1, -14.3], "range": [17.6, 14.5, 12.3], "range_without_RPBE": [1.5, 1.2, 1.0]}}}, "in_rev-vdW-DF2": {"apart": {"CH3CH(CH3)OH*": "no bond to the slab", "H*": "H to 1 Ir"}, "along_the_path": {"before": {"eV_against_the_top_on_the_structures_mesh": -0.69, "parting_O11–H12_Å": 0.99, "bonded": "no bond to the slab"}, "top": {"eV_against_the_top_on_the_structures_mesh": 0.0, "parting_O11–H12_Å": 1.39, "bonded": "O to 1 Ir; H to 1 Ir"}, "after": {"eV_against_the_top_on_the_structures_mesh": -0.58, "parting_O11–H12_Å": 2.81, "bonded": "O to 1 Ir; H to 1 Ir"}}, "at_the_top": {"bonds_to_the_slab_Å": {"O11–Ir(s)": [2.2], "H12–Ir(s)": [1.78]}, "own_bonds_Å": {"C1–C5": 1.52, "C5–C7": 1.53, "C5–O11": 1.42}, "bader_charge_e": -0.24, "bader_charges_e": {"C1": 0.01, "C5": 0.51, "C7": 0.02, "O11": -0.95}, "work_function_eV": {"the_layer_alone": 3.1, "with_it": 3.09}, "wavenumbers_cm-1": "1046i 83 103 116 174 199 207 231 290 387 460 519 800 862 885 911 923 1068 1100 1117 1147 1275 1297 1327 1344 1397 1409 1428 1440 2601 2865 2935 2943 2977 2993 3030", "to_the_nearest_spectators_Å": ["H9–H(l) 2.25", "H10–H(l) 2.30", "H3–N(l) 2.69"], "structure_Å": "C1 0.00 0.00 3.20; H2 0.81 0.51 3.74; H3 0.42 -0.47 2.30; H4 -0.41 -0.80 3.84; C5 -1.09 0.99 2.82; H6 -0.63 1.78 2.17; C7 -1.71 1.66 4.04; H8 -2.13 0.91 4.73; H9 -2.51 2.34 3.73; H10 -0.95 2.24 4.59; O11 -2.13 0.35 2.09; H12 -2.81 1.36 1.43; Ir(s) -1.90 -0.16 -0.04; Ir(s) -3.30 2.19 -0.07; H(l) -3.69 4.26 3.80; H(l) 0.81 3.46 3.75; N(l) 2.29 -2.40 2.05"}}, "notes": ["CH3CH(CH3)OH* is bound differently on the clean face (O to 1 Ir), so the two faces' values are of unlike states.", "Some of the clean face's values are from a cell of another width.", "In RPBE the reactant lies above the free molecule at this structure, so barriers and rates from that state mean little there."], "doubts": ["The barrier to getting through the layer from the gas has no estimate here, and may be what limits this step."], "run_times": ["a search for a fragment's layers with the learned potential PET-MAD (270 atoms): 10,262 s on 16 vCPUs (AMD EPYC).", "anneals by molecular dynamics, and relaxations with a learned potential, and not DFT (210 atoms): 48 s on one shared H100.", "relaxations with a learned potential, and not DFT (210 atoms): 1 s on one shared H100.", "rev-vdW-DF2 relaxation of a slab in our DFT code, 4 runs (210 atoms): 426 to 557 s each on 16 vCPUs (AMD EPYC).", "rev-vdW-DF2 single point on a slab in our DFT code, with a search for lower electronic states, 2 runs (210 to 222 atoms): 775 to 1,086 s each on 32 vCPUs (AMD EPYC, Intel Xeon).", "a search for a fragment's poses with the learned potential PET-MAD (162 atoms): 1,286 s on 16 vCPUs (Intel Xeon).", "a search for a step's saddles with the learned potential PET-MAD, 2 runs (162 to 222 atoms): 855 to 2,843 s each on 16 vCPUs (AMD EPYC).", "a search for a fragment's poses among spectators with the learned potential PET-MAD (222 atoms): 2,295 s on 16 vCPUs (Intel Xeon).", "rev-vdW-DF2 search for a saddle and its ends in our DFT code, with the learned potential PET-MAD choosing the steps (222 atoms): 5,848 s on 16 vCPUs (Intel Xeon).", "r²SCAN+rVV10 single point on a slab in our DFT code, with a search for lower electronic states, 2 runs (210 to 222 atoms): 612 to 845 s each on 32 vCPUs (Intel Xeon).", "optB88-vdW single point on a slab in our DFT code, with a search for lower electronic states, 2 runs (210 to 222 atoms): 179 to 194 s each on 32 vCPUs (AMD EPYC, Intel Xeon).", "RPBE single point on a slab in our DFT code, with a search for lower electronic states, 2 runs (210 to 222 atoms): 119 to 217 s each on 32 vCPUs (AMD EPYC, Intel Xeon).", "rev-vdW-DF2 single point on a slab in our DFT code, with a search for lower electronic states (210 atoms): 254 s on 16 vCPUs (Intel Xeon).", "rev-vdW-DF2 force constants of an adsorbate by finite differences in our DFT code, 2 runs (222 atoms): 7,291 to 8,082 s each on 16 vCPUs (Intel Xeon)."]}